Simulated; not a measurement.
{"formula": "Mg7Si4O14(OH)2", "space_group": "C2", "property": "relaxed structure and ground state", "method": {"name": "vdW-DF-cx", "program": "VASP 6.6.1", "in_general": "The crystal is relaxed with density functional theory in VASP, a plane-wave PAW code, using vdW-DF-cx, a nonlocal van der Waals functional, with spin. DFT starts from a learned potential's guess (PET-MAD or PET-OMat) where that lies near the starting structure, and from the starting structure too where the guess goes far. A few collinear magnetic orders are tried wherever a moment survives, and the relaxation keeps the starting symmetry unless such an order lowers it. All this is at 0 K, for perfectly ordered crystals, without zero-point energy, spin–orbit coupling or a Hubbard U. VASP gives the energies, forces and stresses, and our own optimiser moves the atoms and the cell, with the stress corrected for the finite cutoff.", "caveats": ["Real hydrous wadsleyite has its Mg vacancies mostly on one site, at random, with H on the O beside them. This is an ordered model of it."]}, "structure": {"cell": {"a": 10.251, "b": 11.655, "c": 5.694, "beta": 126.52}, "sites": [["Mg", "2a", 0, 0, 0], ["Mg", "2a", 0, 0.2675, 0], ["Mg", "2b", 0, -0.0087, 0.5], ["Mg", "4c", 0.221, 0.6333, 0.9799], ["Mg", "4c", 0.2273, 0.3773, -0.053], ["H", "4c", 0.0698, 0.1688, 0.4155], ["Si", "4c", 0.1373, 0.5043, 0.3813], ["Si", "4c", 0.1341, 0.7604, 0.3893], ["O", "4c", 0.0109, 0.3988, 0.2525], ["O", "4c", 0.0034, 0.8681, 0.2513], ["O", "4c", 0.0173, 0.1284, 0.7663], ["O", "4c", 0.0338, 0.6319, 0.2859], ["O", "4c", 0.2491, 0.506, 0.2585], ["O", "4c", 0.2517, 0.5085, 0.7442], ["O", "4c", 0.2435, 0.7528, 0.2683], ["O", "4c", 0.2474, 0.759, 0.7512]], "relaxed_in": "vdW-DF-cx", "starting_structure": "a guess, made by putting two H in place of one Mg in eight in wadsleyite from the Crystallography Open Database", "before_relaxation": {"space_group": "C2", "cell": {"a": 10.033, "b": 11.438, "c": 5.7, "beta": 124.62}, "sites": [["Mg", "2a", 0, 0, 0], ["Mg", "2a", 0, 0.245, 0], ["Mg", "2b", 0, 0, 0.5], ["Mg", "4c", 0.2203, 0.6225, 0.9703], ["Mg", "4c", 0.25, 0.3725, 0], ["H", "4c", 0.0591, 0.1629, 0.3849], ["Si", "4c", 0.1331, 0.4923, 0.3831], ["Si", "4c", 0.1331, 0.7527, 0.3831], ["O", "4c", 0.0054, 0.3827, 0.2554], ["O", "4c", 0.0054, 0.8623, 0.2554], ["O", "4c", 0.0331, 0.1225, 0.7831], ["O", "4c", 0.0331, 0.6225, 0.2831], ["O", "4c", 0.2425, 0.4951, 0.2538], ["O", "4c", 0.2425, 0.4951, 0.7312], ["O", "4c", 0.2425, 0.7499, 0.2538], ["O", "4c", 0.2425, 0.7499, 0.7312]]}}, "values": {"volume_Å3_per_atom": 9.43, "density_g_per_cm3": 3.28, "formation_energy_eV_per_atom": -2.709, "band_gap_eV": 4.48, "least_direct_gap_eV": 4.48, "magnetic_order": "none"}, "notes_on_the_results": {"notes": ["Relaxed Mg₇Si₄O₁₄(OH)₂: space group C2, 29 atoms in the primitive cell, 9.43 Å³ per atom, 3.28 g/cm³", "Neighbours: Mg1 and Mg3 have 6 O at 2.03 to 2.14 Å [MgO₆ octahedron, angles 83 to 97°]. Mg2, Mg4 and Mg5 have 6 O at 2.00 to 2.28 Å [MgO₆ octahedron, uneven bonds, angles 79 to 108°]. H has 1 O at 1.00 Å, and faces 1 O at 1.94 Å (O–H···O 170°). Si1 and Si2 have 4 O at 1.61 to 1.72 Å [SiO₄ tetrahedron, angles 102 to 114°]. O1 and O7 have 1 Si at 1.61 to 1.63 Å and 2 Mg at 2.00 to 2.06 Å. O2, O5, O6 and O8 have 1 Si at 1.65 to 1.66 Å and 3 Mg at 2.02 to 2.28 Å. O3 has 1 H at 1.00 Å and 4 Mg at 2.08 to 2.17 Å. O4 has 2 Si at 1.71 and 1.72 Å (121° apart) and 1 Mg at 2.10 Å. The shortest Mg–Mg distance is 2.83 Å, Si–Si 2.99 Å and Mg–Si 3.14 Å.", "DFT ends in this structure both from the starting structure and from a learned potential's guess.", "Formation energy: −2.709 eV per atom, from hcp Mg (space group P6_3/mmc), H₂ molecules, Si (space group Fd-3m) and O₂ molecules.", "Magnetism: no moments survive from a start with parallel spins.", "Band gap (vdW-DF-cx): 4.48 eV, direct, at Γ."]}, "run_times": {"this_calculation": ["The learned potential PET-MAD, first guess at the structure, which DFT may not use (29 atoms): 25 s on 4 vCPUs (AMD EPYC).", "VASP, vdW-DF-cx single point, 3 runs (29 atoms): from 72 s (24 k-points, spin-polarised, light settings) to 2.0 min (72 k-points) on 32 vCPUs (AMD EPYC), summing to 4.4 min.", "The learned potential PET-OMat, finite-difference Hessian to precondition DFT's relaxation, 2 runs (29 atoms): 26 s each on 4 vCPUs (AMD EPYC).", "VASP, vdW-DF-cx relaxation, 2 runs (29 atoms): 3.7 min (12 k-points, 7 steps) and 4.8 min (24 k-points, 4 steps) on 32 vCPUs (AMD EPYC).", "VASP, vdW-DF-cx single point with band energies (29 atoms, 36 k-points, bands at 89 k-points): 2.8 min on 32 vCPUs (AMD EPYC).", "Together these used 8.5 vCPU-hours."]}}